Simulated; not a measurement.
{"formula": "LiPrO2", "space_group": "P2_1/c", "property": "point defect", "of": {"defect": "Fe on Li's site"}, "method": {"name": "DD-RSH-CAM supercell at one k-point, with the atoms held where r²SCAN left them after a search in PBEsol, and corrected for its size", "program": "VASP 6.6.1, with our DFT code for the band gap and the permittivities, and pydefect 0.10.1 for the correction", "known_error": "Only four levels of V to Ni in semiconductors were checked, which were 0.5 eV from measured ones on average and up to 1.2."}, "notes": ["Charges from +3 to −3 were calculated, in a supercell of 64 atoms whose images lie 9.5 Å apart. There, at one mean-value k-point, away from Γ, VASP relaxed 40 defect structures with PBEsol, and then, with r²SCAN, the best at each charge that the defect held. A relaxation stops, often at its first step in the second functional, once it is predicted to gain under 4 meV more in the first or 8 meV in the second, and that gain is counted. One that runs out of steps may have up to 50 meV left. The size correction (after Kumagai and Oba) uses a static permittivity of 15.1 to 19.5 by axis.", "Only the nearest neighbours are listed, so longer bonds may be left out.", "In our tests on nine oxides of Zn, Cd or main-group metals, DD-RSH-CAM's gap was always wider than the measured one, by 0.7 eV on average. So this gap may be too wide, and levels may lie nearer one edge or both than is given.", "The remaining notes are on the crystal's structure and ground state.", "Pr is calculated as trivalent, with its 4f electrons held in the core, so their moment and levels are left out. Its PAW file is pslibrary's, regenerated with an added f projector that was set by agreement with VASP.", "Pr's filled 4f level can really lie above the anions' bands, and narrow the gap greatly.", "The gap in r²SCAN is usually too narrow, unless a real 4f level lies inside it."], "caution": "Some of these results are doubtful; see the notes after them.", "values": {"host_band_gap_eV": 6.23, "stable_charges": [3, 2, 1, 0, -1], "further_charges_may_be_stable": true, "transition_levels": [{"charges": "+3/+2", "above_valence_band_eV": 0.04, "below_conduction_band_eV": 6.19}, {"charges": "+2/+1", "above_valence_band_eV": 3.12, "below_conduction_band_eV": 3.11}, {"charges": "+1/0", "above_valence_band_eV": 4.74, "below_conduction_band_eV": 1.49}, {"charges": "0/-1", "above_valence_band_eV": 5.78, "below_conduction_band_eV": 0.45}]}, "structure": {"cell": {"a": 5.813, "b": 6.146, "c": 5.827, "beta": 102.26}, "sites": [["Li", "4e", 0.1638, 0.1418, 0.1888], ["Pr", "4e", 0.2989, 0.57, 0.1984], ["O", "4e", 0.0733, 0.6305, 0.7961], ["O", "4e", 0.4084, 0.2386, 0.9838]], "relaxed_in": "r²SCAN", "starting_structure": "a calculated one from the Materials Project"}, "ground_state": {"method": "r²SCAN", "program": "our DFT code", "energy_above_hull_meV_per_atom": 0, "magnetic_order_without_4f_moments": "none"}, "notes_on_the_results": {"notes": ["VASP then ran DD-RSH-CAM on seven of the defect's structures and on the perfect cell, with the atoms held. Those are the states that were stable in r²SCAN or might become so, with any other spin that lay lowest in PBEsol but that neither of the two could hold, and the hybrid hasn't tested any other charge. The valence-band top is the perfect cell's highest level, moved by r²SCAN's step from its k-point to the true top, and the gap of 6.2 eV is DD-RSH-CAM's by our DFT code. The 4f electrons of Pr are held in the core, so any band edge, level or trapping that they would bring is left out. DD-RSH-CAM's share of exact exchange falls from 100% at short range to 24% at long range, which is the inverse of the crystal's electronic permittivity, and is half way between at 0.4 Å.", "A charge of −3 isn't counted, since its last carriers may belong to the host, and stay near the defect only in so small a cell. But it may be a real state of the defect.", "As the Fermi level rises through the gap, the defect's charge seems to go from +3 to +2, then +1, then 0, then −1, then −3. (+3/+2) lies 0.04 eV above the valence-band top and 6.19 eV below the conduction-band bottom. (+2/+1) lies 3.12 eV above the valence-band top and 3.11 eV below the conduction-band bottom. (+1/0) lies 4.74 eV above the valence-band top and 1.49 eV below the conduction-band bottom. (0/−1) lies 5.78 eV above the valence-band top and 0.45 eV below the conduction-band bottom. (−1/−3) isn't settled, and came out 6.11 eV above the valence-band top and 0.12 eV below the conduction-band bottom. It takes more than one electron at once, but there the charge −2 lies 0.08 eV higher, so near that a negative U isn't shown.", "Counting from the valence-band top, the study from r²SCAN's energies, in HSE06's gap of 5.0 eV, has (+3/+2) at 0.56 eV; (+2/+1) at 2.17 eV; (+1/0) at 3.31 eV; (0/−1) at 4.26 eV. That puts (+3/+2) 4.40 eV, (+2/+1) 2.79 eV, (+1/0) 1.65 eV and (0/−1) 0.70 eV below HSE06's conduction-band bottom.", "At a charge of +1, with four unpaired electrons and 94% of the atoms' spin on one Fe, it has 3 O at 1.89 to 2.06 Å, where Li had 4 O at 1.90 to 2.13 Å (of which 1 O is now 2.37 Å away), and lies 0.3 Å off the site. At a charge of 0, with three unpaired electrons and 89% of the atoms' spin on one Fe, it has 3 O at 1.86 to 2.25 Å, where Li had 4 O at 1.90 to 2.13 Å (of which 1 O is now 2.36 Å away), and lies 0.4 Å off the site. At a charge of +2, with five unpaired electrons and 87% of the atoms' spin on one Fe, it has 4 O at 1.87 to 2.01 Å, where Li had 4 O at 1.90 to 2.13 Å (of which 1 O is now 2.57 Å away), and lies 0.5 Å off the site. At a charge of −1, with two unpaired electrons and 78% of the atoms' spin on one Fe, it has 2 O at 1.92 to 2.03 Å, where Li had 4 O at 1.90 to 2.13 Å (of which 2 O are now 2.36 to 2.41 Å away), and lies 0.4 Å off the site. At a charge of +3, with four unpaired electrons and 86% of the atoms' spin on one Fe, it has 5 O at 1.86 to 1.91 Å, where Li had 4 O at 1.90 to 2.13 Å, and lies 0.3 Å off the site, and one O atom has moved 0.8 Å towards the defect's site.", "At a charge of −1, DD-RSH-CAM leaves a force of 1.0 eV/Å, net of any in the perfect cell, on an atom, so that state might gain up to some tenths of an eV by relaxing.", "Where Fe has a partly filled d or f shell, its levels are less sure, since its structures and spins come from semilocal functionals, and a hybrid too can misplace such a shell. A real Pr ion may take a hole itself, and turn tetravalent, so a state or level that has holes on other atoms may not be real. That near the valence-band top, and at so high a charge, (+3/+2) may not lie in the gap at all, given the error of the correction for the cell's size. That near the conduction-band bottom, and at so high a charge, (−1/−3) may not lie in the gap at all, given the error of the correction for the cell's size.", "The remaining notes are on the crystal's structure and ground state.", "Learned potentials relaxed some other structures of this formula and put them higher, and DFT didn't calculate them, so one may still be lower."]}, "run_times": {"this_property": ["Our DFT code, r²SCAN DFPT permittivity and Born charges with their ground state (16 atoms, 48 k-points, 4×4×4 k-mesh for the field's response in a reduced basis, 128-point k-mesh for the sum of the electric susceptibility): 73 s on 16 vCPUs (AMD EPYC).", "Our DFT code, RPA@r²SCAN dielectric matrix at one q-point with its ground state (16 atoms, 4 k-points, 849 empty bands, 150 eV screening cutoff): 22 s on 16 vCPUs (AMD EPYC).", "Our DFT code, DD-RSH-CAM single point (16 atoms, 30 k-points): 36 s on 16 vCPUs (AMD EPYC).", "Our DFT code, DD-RSH-CAM's screened stand-in single point with band energies (16 atoms, 30 k-points, bands at 3 k-points): 73 s on 16 vCPUs (AMD EPYC).", "Our DFT code, r²SCAN single point (16 atoms, 48 k-points): 10 s on 4 vCPUs (AMD EPYC).", "Our DFT code, HSE06 single point with band energies (16 atoms, 30 k-points, bands at 3 k-points): 73 s on 16 vCPUs (AMD EPYC).", "Our DFT code, r²SCAN single point with band energies (16 atoms, 90 k-points, bands at 4 k-points): 12 s on 4 vCPUs (AMD EPYC).", "Our DFT code, r²SCAN DFPT Γ-point phonons, permittivity and Born charges with their ground state (16 atoms, 48 k-points, 4×4×4 k-mesh for the field's response in a reduced basis, 128-point k-mesh for the sum of the electric susceptibility): 4.5 min on 16 vCPUs (AMD EPYC).", "pydefect, finite-size charge corrections, 48 runs: 1 to 4 s each on 4 vCPUs, summing to 1.8 min.", "Its runs, timed or not, include those on the perfect crystal, and the semilocal search for the defect's structures."]}}